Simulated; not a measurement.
{"formula": "Mg3Ag4Zn2", "space_group": "C2/m", "property": "plasma frequency and Fermi velocity", "method": {"name": "r²SCAN", "program": "The DFT code and BoltzTraP2 26.3.1", "known_error": "In our tests on 28 metals, its plasma frequencies missed the measured ones by 13% in the median and were mostly too high, most of all in the magnets Fe and FeSn, at 1.7 and 2.6 times the measured."}, "notes": ["BoltzTraP2 interpolated the bands from 8083 irreducible k-points. The sums over the Fermi surface are at 300 K, without spin–orbit coupling. The plasma frequency is Drude's, unscreened. All electrons are taken to have one mean free path λ, which isn't calculated. Correlations that make electrons heavier are left out."], "values": {"plasma_frequency_eV": 7.82, "rms_fermi_velocity_1e5_m_per_s": 12.7, "resistivity_times_mean_free_path_1e-16_ohm_m2": 10.6, "lowest_plasma_frequency_eV": 7.07, "highest_plasma_frequency_eV": 8.17, "resistivity_times_mean_free_path_along_best_axis_1e-16_ohm_m2": 9.88, "resistivity_times_mean_free_path_along_worst_axis_1e-16_ohm_m2": 12.3}, "structure": {"cell": {"a": 7.924, "b": 4.565, "c": 8.447, "beta": 89.74}, "sites": [["Mg", "2a", 0, 0, 0], ["Mg", "4i", 0.3333, 0, 0.5719], ["Ag", "4i", 0.0003, 0, 0.3306], ["Ag", "4i", 0.3335, 0, 0.8951], ["Zn", "4i", 0.3334, 0, 0.2218]], "relaxed_in": "r²SCAN", "starting_structure": "a calculated one from the Alexandria database"}, "ground_state": {"method": "r²SCAN", "program": "dft", "energy_above_hull_meV_per_atom": 44, "magnetic_order": "none"}, "notes_on_the_results": {"notes": ["The plasma frequency is 8.17 eV along b, 8.16 at 2° from the normal to the bc plane and 7.07 at 2° from c, with a root mean square of 7.82. On their own k-mesh, these sums have 0.24 states per eV and atom at the Fermi level.", "The resistivity times λ is 9.88 × 10⁻¹⁶ Ω m² along b, 9.90 at 2° from the normal to the bc plane and 12.3 at 2° from c, with a harmonic mean of 10.6.", "The remaining notes are on the crystal's structure and ground state.", "The crystal's structure is within 0.1 Å of space group P-3m1."]}, "run_times": {"this_property": ["r²SCAN single point with band energies, 18 runs (9 atoms, 324 k-points): from 10 s (bands at 141 k-points) to 23 s (bands at 906 k-points) on 16 vCPUs (AMD EPYC), summing to 5.4 min.", "BoltzTraP2, band interpolation and Boltzmann transport, 4 runs (9 atoms, 6 bands): from 12 s (985 irreducible k-points) to 41 s (2,717 irreducible k-points) on 4 vCPUs (Intel Xeon), summing to 79 s.", "BoltzTraP2, band interpolation and Boltzmann transport (9 atoms, 6 bands, 8,083 irreducible k-points): 2.8 min on 32 vCPUs (AMD EPYC).", "Together these used 3.0 vCPU-hours."]}}